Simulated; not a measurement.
{"formula": "Ba3Sn2", "space_group": "P4_32_12", "property": "Seebeck coefficient against doping and temperature", "of": {"carriers": "holes"}, "method": {"name": "Boltzmann equation at a constant relaxation time, on r²SCAN's bands with spin–orbit coupling", "program": "The DFT code and BoltzTraP2 26.3.1", "known_error": "In our tests on 18 doped crystals with gaps under 1 eV in r²SCAN, it missed 76 measured coefficients by 24 μV/K in the median, and nine in ten by under 100. Our checks add no k-points between the lines that a note describes, so a value can occasionally be off by several times what they show, above all where many bands cross near an edge, as in a supercell."}, "notes": ["The undoped values hang on the gap, and the coefficient above all on the assumption that electrons and holes have the same relaxation time. At 300 K they hold only for a perfect crystal, since a real one's defects can outnumber so few carriers.", "Each mass is that of one parabolic band with as many holes and the same conductivity or Seebeck coefficient. Those are of the holes alone, and count the undoped crystal's own among them.", "The values without an axis are for grains of all orientations side by side.", "While one sign of carrier conducts, the coefficient depends on how the relaxation time changes with energy, and not on its length. The second set of values has scattering in proportion to the density of states, which in doped crystals missed measurements by more, nearly always falling short, and sometimes had the wrong sign.", "The highest power factor is sought among the dopings of 10¹⁷ to 10²¹ per cm³ that give the coefficient the carriers' own sign, and leave the Fermi level within 0.5 eV of the gap.", "Doping only moves the Fermi level in the static crystal's bands, which is crude at 10²¹ per cm³. Phonon drag and polarons are left out, and whether the crystal can be so doped or so heated isn't calculated."], "caution": "Some of these results are doubtful; see the notes after them.", "structure": {"cell": {"a": 6.68, "c": 18.021}, "sites": [["Ba", "4a", 0.1765, 0.1765, 0], ["Ba", "8b", 0.0834, 0.3411, 0.386], ["Sn", "8b", 0.0851, 0.1723, 0.7974]], "relaxed_in": "r²SCAN", "starting_structure": "a calculated one from the Materials Project"}, "values": {"net_doping_per_cm3": [1e+18, 1e+19, 1e+20, 1e+21], "seebeck_coefficient_microvolt_per_K": {"300 K": [662, 464, 269, 87], "600 K": [31, 475, 328, 132], "900 K": [-89, -9, 297, 164]}, "seebeck_coefficient_with_scattering_by_density_of_states_microvolt_per_K": {"300 K": [580, 383, 196, 62], "600 K": [-187, 397, 296, 119], "900 K": [-192, -131, 237, 151]}, "seebeck_coefficient_by_axis_microvolt_per_K": {"a": {"300 K": [670, 472, 278, 101], "600 K": [11, 482, 341, 145], "900 K": [-89, -8, 306, 175]}, "c": {"300 K": [652, 453, 257, 63], "600 K": [null, 461, 306, 103], "900 K": [-88, null, 276, 137]}}, "conductivity_over_relaxation_time_1e18_per_ohm_m_s": {"300 K": [0.011, 0.11, 1.1, 7.7], "600 K": [0.028, 0.073, 0.68, 5.4], "900 K": [0.28, 0.27, 0.55, 4.2]}, "conductivity_over_relaxation_time_by_axis_1e18_per_ohm_m_s": {"a": {"300 K": [0.01, 0.1, 0.97, 7.4], "600 K": [0.028, 0.072, 0.66, 5.6], "900 K": [0.29, 0.28, 0.56, 4.5]}, "c": {"300 K": [0.014, 0.14, 1.3, 8.4], "600 K": [0.028, 0.077, 0.71, 5.2], "900 K": [0.25, 0.25, 0.51, 3.6]}}, "undoped_seebeck_coefficient_microvolt_per_K": {"300 K": -303, "600 K": -148, "900 K": -97}, "undoped_seebeck_coefficient_with_scattering_by_density_of_states_microvolt_per_K": {"300 K": -593, "600 K": -320, "900 K": -197}, "undoped_seebeck_coefficient_by_axis_microvolt_per_K": {"a": {"300 K": -402, "600 K": -167, "900 K": -97}, "c": {"300 K": null, "600 K": -106, "900 K": -96}}, "undoped_conductivity_over_relaxation_time_1e18_per_ohm_m_s": {"300 K": 3.8e-05, "600 K": 0.029, "900 K": 0.28}, "undoped_conductivity_over_relaxation_time_by_axis_1e18_per_ohm_m_s": {"a": {"300 K": 3.9e-05, "600 K": 0.029, "900 K": 0.29}, "c": {"300 K": 3.7e-05, "600 K": 0.028, "900 K": 0.26}}, "undoped_carriers_of_each_sign_per_cm3": {"300 K": 1200000000000000.0, "600 K": 1.6e+18, "900 K": 2.2e+19}, "fermi_level_below_the_valence_band_top_eV": {"300 K": [-0.14, -0.08, -0.02, 0.07], "600 K": [-0.3, -0.22, -0.1, 0.04], "900 K": [-0.32, -0.3, -0.2, 0.0]}, "conductivity_mass_in_electron_masses": {"300 K": [2.5, 2.5, 2.6, 3.7], "600 K": [4.1, 4.1, 4.2, 5.2], "900 K": [5.7, 5.7, 5.8, 6.7]}, "seebeck_mass_in_electron_masses": {"300 K": [3.7, 3.7, 3.7, 3.1], "600 K": [3.0, 3.0, 3.0, 2.5], "900 K": [2.6, null, 2.6, 2.3]}, "highest_power_factor_over_relaxation_time_1e10_W_per_m_K2_s": {"300 K": 9.7, "600 K": 11, "900 K": 12}, "doping_at_that_power_factor_per_cm3": {"300 K": 3e+20, "600 K": 5e+20, "900 K": 7e+20}, "seebeck_coefficient_at_that_power_factor_microvolt_per_K": {"300 K": 179, "600 K": 194, "900 K": 189}, "gap_of_these_bands_eV": 0.61}, "ground_state": {"method": "r²SCAN", "program": "dft", "energy_above_hull_meV_per_atom": 0, "magnetic_order": "none"}, "notes_on_the_results": {"notes": ["The undoped crystal's own electrons and holes change the coefficient by 10 μV/K or more up to 10¹⁹ per cm³ at 600 K and up to 10²⁰ at 900 K, and the second set's often at heavier doping and lower temperature too. Those values, of which some even have their sign reversed, hang on the gap, and on giving electrons and holes the same relaxation time. r²SCAN usually makes a gap too narrow. HSE06 gives these bands a gap of 0.71 eV.", "The bands have a gap of 0.61 eV, against a gap of 0.64 eV without spin–orbit coupling.", "The sums count the calculated bands' states within 1.2 eV of the band edges, with BoltzTraP2's limit on the Fermi function's argument (fd._FD_XMAX) set to 60. For the second set, our script finds the mean squared velocity at each energy in bins of 0.005 meV, on up to eight randomly shifted k-meshes.", "BoltzTraP2 interpolated the bands from 477 k-points that symmetry leaves distinct, and misses further points near the edges by about 2 meV. The crystal's lattice planes lie up to 18.0 Å apart, so each k-point near a band edge was put on a line of 16 across the zone, at right angles to those planes. As a check, the sums were repeated with lines of half as many, and with a Fourier series that is smoother from one line to the next, each time with other random shifts. That changes the given tables of Seebeck coefficients and conductivities by 5% or less, with a coefficient's size taken as at least 86 μV/K and at most 500. Any that it changes by over 5%, or doesn't give, is null, as is an axis's coefficient wherever its conductivity is. So is any mass or power factor that rests on one, or itself changes by over 10%, or whose best doping isn't settled. A Seebeck mass is also null where the coefficient is under 10 μV/K in size.", "The remaining notes are on the crystal's structure and ground state.", "At its size, the gap in r²SCAN is typically 20 to 40% too narrow, by our tests, and can be under half the real one."]}, "run_times": {"this_property": ["r²SCAN+SOC single point with band energies, 3 runs (20 atoms, 32 k-points): from 57 s (bands at 12 k-points) to 2.8 min (bands at 72 k-points) on 16 vCPUs (AMD EPYC), summing to 5.5 min.", "r²SCAN+SOC single point with band energies, 3 runs (20 atoms, 32 k-points): from 11 min (bands at 131 k-points) to 13 min (bands at 130 k-points) on 16 vCPUs (Intel Xeon), summing to 35 min.", "BoltzTraP2, band interpolation and Boltzmann transport, 3 runs (20 atoms, 52 bands): from 19 s (265 irreducible k-points) to 38 s (477 irreducible k-points) on 4 vCPUs (AMD EPYC), summing to 95 s.", "Together these used 11 vCPU-hours."]}}